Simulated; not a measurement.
{"formula": "Bi2O2.625S0.375", "space_group": "P2_1/c", "property": "random alloy", "of": {"alloy": "Bi2(O1-xSx)3", "x": 0.125}, "method": {"name": "r²SCAN on a special quasirandom cell of 120 atoms, at 0 K and without the entropy of mixing; the gap is HSE06's without spin–orbit coupling, self-consistent on one k-point, plus what a dense mesh adds in the end members, and with degenerate band edges averaged", "program": "The DFT code, and icet 4.0 for the arrangement", "known_error": "In our tests on 56 compounds of Tl, Pb or Bi, HSE06 without spin–orbit coupling missed the measured gap by 0.5 eV on average, and was usually too wide."}, "notes": ["S is spread evenly over 3 kinds of site, though real atoms may prefer one.", "The formation energy is relative to rhombohedral Bi, O₂ molecules and orthorhombic S₈.", "Our list of phases has no other structure of this formula, so none was compared.", "Coordinates of k are in the reciprocal axes of the conventional cell."], "caution": "Some of these results are doubtful; see the notes after them.", "values": {"band_gap_eV": 2.55, "band_gap_with_spin_orbit_eV": 2.2, "gap_type": null, "bowing_at_this_x_eV": null, "end_members_gaps_in_this_structure_eV": {"Bi2O3": 3.37}, "mixing_energy_meV_per_atom": 41.2, "interaction_parameter_eV_per_shared_site": 0.628, "formation_energy_eV_per_atom": -1.132, "density_g_per_cm3": 8.58, "volume_Å3_per_atom": 18.27, "volume_above_vegards_law_percent": 2.4}, "structure": {"cell": {"a": 5.974, "b": 8.591, "c": 7.706, "beta": 112.45}, "sites": [["Bi", "4e", 0.0273, 0.1799, 0.3644], ["Bi", "4e", 0.4606, 0.5373, 0.7238], [{"O": 0.875, "S": 0.125}, "4e", 0.2362, 0.5271, 0.9895], [{"O": 0.875, "S": 0.125}, "4e", 0.2613, 0.5493, 0.3729], [{"O": 0.875, "S": 0.125}, "4e", 0.2821, 0.1959, 0.2113]], "relaxed_in": "r²SCAN", "starting_structure": "one between the relaxed Bi2O3 and Bi2S3, both begun in the structure of Bi2O3, which is a measured one from the Crystallography Open Database"}, "ground_state": {"method": "r²SCAN", "program": "dft", "energy_above_hull_meV_per_atom": 62}, "notes_on_the_results": {"notes": ["The cell didn't keep the structure that is given, since its atoms moved up to 1.0 Å from their sites, so its values are those of a distorted form.", "The valence top has only 19% of its weight near k = (0.14, 0, −0.52). So the gap is neither direct nor indirect, and may be that of an impurity level within Bi2O3's gap.", "The gap with spin–orbit coupling is HSE06's, less the 0.35 eV that the coupling takes from r²SCAN's gap in this cell.", "The bowing has no value, since the end members' structures differ too much. Taken as they stand, the gaps would give 6.11 eV.", "That figure is of the gap from near k = (0.14, 0, −0.52) to Γ, which is 3.37 eV in Bi2O3 and 2.17 in Bi2S3.", "In the form that it relaxes to, Bi2S3 has a gap of 1.94 eV.", "Bi2S3 keeps this space group, but differs much from Bi2O3 in its atoms' places or its cell's shape, and the mixing energy and Vegard's law are taken from that form.", "Among measured and predicted phases the hull is of Bi14O20(SO4) (Cm), Bi2O2S (Pnnm) and Bi, and lies 21 meV per atom below those end members.", "The structure is the supercell's average, in Bi2O3's symmetry, and the atoms lie up to 0.99 Å from its sites. A learned potential took the relaxation's first steps, and DFT finished it."]}, "run_times": {"this_property": ["r²SCAN single point, 5 runs (20 atoms): from 9 s (20 k-points) to 75 s (20 k-points, spin-polarised) on 4 vCPUs (Intel Xeon), summing to 3.1 min.", "r²SCAN single point, 3 runs (20 atoms): from 9 s (120 k-points) to 21 s (90 k-points) on 16 vCPUs (Intel Xeon), summing to 48 s.", "r²SCAN relaxation, 5 runs: from 8 s (20 atoms, 12 k-points, 2 steps) to 57 min (120 atoms, 2×2×2 k-mesh, 12 steps) on 16 vCPUs, summing to 60 min.", "r²SCAN single point with band energies, 5 runs: from 10 s (20 atoms, 20 k-points, bands at 36 k-points) to 8.1 min (120 atoms, 1 k-point, bands at 7 k-points) on 16 vCPUs (Intel Xeon), summing to 9.3 min.", "r²SCAN single point with band energies, 5 runs (20 atoms): from 12 s (6 k-points, bands at 7 k-points) to 26 s (20 k-points, bands at 10 k-points) on 4 vCPUs (Intel Xeon), summing to 85 s.", "r²SCAN+SOC single point with band energies, 5 runs: from 43 s (20 atoms, 6 k-points, bands at 7 k-points) to 2.0 h (120 atoms, 1 k-point, bands at 2 k-points) on 16 vCPUs (Intel Xeon), summing to 2.2 h.", "The learned potential PET-MAD, first guess at the structure, which DFT may not use (20 atoms): 15 s on 4 vCPUs (AMD EPYC).", "The learned potential PET-MAD, relaxations of the shaken end members, with the choice of their supercell (120 atoms): 1.7 min on 4 vCPUs (AMD EPYC).", "HSE06 single point with band energies, 3 runs (20 atoms, bands at 7 k-points): from 4.4 min (36 k-points) to 12 min (6 k-points) on 16 vCPUs (Intel Xeon), summing to 21 min.", "HSE06 single point with band energies (20 atoms, 20 k-points, bands at 7 k-points): 2.3 min on 32 vCPUs (Intel Xeon).", "icet and the learned potential PET-MAD, search for a special quasirandom structure, and its relaxation to start DFT from (120 atoms): 3.1 min on 4 vCPUs (AMD EPYC).", "HSE06 single point with unfolded bands (120 atoms, 1 k-point, bands at 7 k-points): 75 min on 32 vCPUs (Intel Xeon).", "Together these used 102 vCPU-hours.", "Of these, the runs added for a random alloy's supercell used 99 vCPU-hours.", "Its runs, timed or not, include those on its pure end members."]}}